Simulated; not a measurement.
{"material": "amorphous SiO₂/largely crystalline HfO₂ with an oxide layer of Sm, at 10.9×10¹⁴ cations/cm²", "family": "thinner and thicker dipole layers between amorphous silica and largely crystalline hafnia", "design": {"dopant": "Sm", "codopant": null, "share": 50, "cations": 12}, "added_cations_1e14_per_cm2": {"Sm": 10.88}, "method": "Learned potentials made this structure. NEP89 quenched the two films, and PET-MAD relaxed them, and then, with every mass set to 25 u, melted the middle of the stack at 5000 K, held it at 3200 K for 4.5 ps, cooled it to 1400 K in 9 ps and then to 100 K, and relaxed it. r²SCAN in our DFT code at 500 eV (PAW, Γ point, dipole correction) then relaxed it for up to 12 steps, towards 0.12 eV/Å. Atoms tagged 0 stayed where the potentials put them, and those tagged 2 moved as one body. The undoped stacks' and crystalline oxides' values were calculated beforehand in our DFT code, with the same PAW files. A threshold shift is the vacuum step of a blank, which is the same stack with a layer of HfO₂, less this stack's. The learned potential is poor for open 4f shells, so it melted Y in place of Sm, and only the DFT relaxation tells the two apart. There Sm is trivalent, with its 4f electrons held in the core, so their levels are left out of the gap. The blank's layer has as many cations as this one. What HSE06 adds to the blank is taken from a blank with eight. No cell was tested for whether bonds still join the silica to the hafnia.", "check_against_measurements": "At this dose the method failed its check. With La, Al and Y, mean shifts from the blank were 0.37 V off, where predicting no shift gives 0.29, though the three came out in the measured order. From the stack with no layer, which wasn't the check's zero, they were 0.20 V off. The measured values were interpolated or scaled from other doses, and the other elements and quantities are unchecked at this one. No measured shift was compared for Sm.", "limits": "There is no silicon channel, gate metal or fixed charge, and the layer was put at the interface by hand. The potentials have no explicit long-range electrostatics. PET-MAD's energies favour large dipoles more than r²SCAN's do, so it probably exaggerates differences between layers. The slab's free faces can set its gap. The melt's height is fixed by an assumed volume for each oxide, which the added thickness mostly repeats.", "note": "This is one small glass. Its step scatters from glass to glass by 0.6 to 1.2 V, depending on the layer, so only the mean of many is a prediction. A state's shares are as our DFT code divides it among the atoms, and another division would give other shares.", "caution": "Some of these results are doubtful; see the notes after them.", "zero_of_the_shifts": "The blank only adds HfO₂ to HfO₂, which should shift nothing, yet its vacuum step lies 0.41 ± 0.05 V from that of the stack with no layer, for an unknown cause. So the zero of these shifts is unsure by about that much, and those from the blank were mostly more negative than the measured ones.", "threshold_shift_of_all_cells_V": {"mean": -0.687, "standard_error": 0.083, "cells": 125, "mean_from_the_stack_with_no_layer": -0.275}, "r2SCAN": {"vacuum_step_hafnia_less_silica_eV": -1.833, "slab_gap_eV": 4.026, "highest_filled_state_shares": {"Si": 0.01, "O": 0.95, "Hf": 0.0, "Sm": 0.03}, "lowest_empty_state_shares": {"Si": 0.0, "O": 0.4, "Hf": 0.58, "Sm": 0.02}, "threshold_shift_V": 0.57, "largest_force_left_eV_per_angstrom": 0.088, "dopants": {"Sm": {"effective_coordination_number": 5.68, "oxygen_bond_angstrom": 2.348, "share_of_its_oxygens_on_Si": 0.33, "share_of_its_oxygens_on_Hf": 0.62}}, "Si_O_Si_bridges": 41, "oxygens_on_one_Si": 14, "O_O_bonds": 0}, "structure_from_the_learned_potentials": {"cell_angstrom": [10.5, 10.5, 31.0], "elements": "Si Si O O Si O Si O Si Si O O O O O O Si O O Si O O Si O O O O O Si O O O O Si O O Si Si O O Si O Si Si O O Si Si O O O O O O Si O O O O O O O Si O O Si O Si Si O O Si O O O Hf Hf O Hf Hf O Hf Hf O O O O O O Hf O O O O O O O O O Hf Hf O O O Hf Hf O O O Hf O O O O Hf O Hf O O Hf Hf O Hf Hf Hf Hf O O O O O Hf O Hf O O O O O Hf O O O Hf Sm O Sm O Sm O Sm O O O O O Sm O O O O Sm Sm O Sm O O O Sm Sm Sm O O Sm", "tags": "101011110001111000100001101100000001100111100011101010011100011000010001112212221112122122111221222121121112122221211122121121211122221121211122111111111111111111111111111111", "positions_angstrom": [[0.73, 3.972, 14.434], [3.743, 7.962, 6.259], [9.845, 7.918, 13.219], [6.683, 7.696, 8.154], [3.32, 5.532, 15.144], [1.261, 7.751, 9.634], [6.044, 8.36, 11.474], [2.722, 5.618, 9.319], [7.82, 4.75, 7.312], [2.595, 2.684, 7.588], [5.491, 1.182, 6.425], [4.828, 3.199, 12.778], [2.023, 4.986, 14.346], [6.933, 3.119, 11.294], [5.768, 9.633, 10.486], [7.615, 5.301, 8.83], [2.109, 6.927, 8.568], [10.08, 1.79, 8.424], [6.056, 6.977, 10.548], [6.416, 6.373, 9.038], [4.412, 10.348, 8.387], [3.906, 3.559, 7.907], [4.159, 0.345, 6.851], [8.745, 6.222, 11.552], [6.021, 8.077, 15.305], [9.396, 4.462, 7.148], [3.538, 8.884, 21.344], [3.692, 7.053, 14.692], [6.806, 7.455, 6.542], [1.114, 6.364, 7.436], [6.284, 1.548, 8.922], [2.072, 2.208, 9.024], [2.573, 7.153, 5.406], [4.028, 4.717, 9.028], [5.128, 5.672, 8.375], [0.766, 10.198, 9.216], [0.017, 8.772, 9.418], [6.64, 1.864, 7.356], [7.368, 5.939, 6.286], [0.37, 1.563, 11.014], [5.57, 3.546, 14.156], [10.189, 4.612, 15.534], [8.946, 7.769, 11.893], [9.496, 8.738, 6.614], [3.752, 9.564, 5.959], [1.523, 3.654, 6.915], [5.339, 2.928, 11.247], [0.73, 1.326, 9.486], [3.887, 9.606, 15.1], [0.493, 5.216, 5.219], [7.46, 8.774, 17.618], [6.892, 3.44, 7.079], [10.42, 3.7, 13.044], [9.544, 8.254, 8.175], [1.056, 6.641, 5.844], [7.497, 8.485, 12.163], [9.616, 8.719, 10.742], [4.582, 4.081, 10.39], [3.296, 7.754, 7.823], [2.926, 1.389, 6.698], [8.011, 1.134, 6.959], [4.722, 1.461, 10.808], [4.657, 8.348, 14.407], [10.473, 7.84, 5.662], [5.292, 7.533, 5.926], [9.605, 1.288, 6.93], [10.063, 10.273, 6.549], [5.289, 0.453, 9.654], [0.107, 3.94, 6.211], [7.954, 8.522, 6.072], [10.096, 2.412, 5.822], [7.443, 8.368, 16.004], [5.541, 4.489, 19.791], [1.403, 2.475, 14.755], [1.925, 4.057, 23.964], [8.644, 0.556, 25.346], [7.436, 5.428, 19.439], [4.643, 7.562, 23.771], [3.398, 0.558, 25.356], [6.058, 2.308, 24.246], [0.671, 10.135, 14.562], [10.12, 8.504, 15.044], [0.069, 0.513, 21.619], [9.895, 4.06, 23.76], [8.018, 3.559, 20.048], [9.894, 0.559, 23.764], [4.694, 2.312, 25.722], [4.319, 8.379, 17.859], [4.643, 0.562, 23.768], [0.811, 5.808, 24.246], [5.961, 9.438, 22.148], [10.035, 8.216, 19.858], [0.606, 2.95, 17.593], [9.892, 7.559, 23.761], [1.924, 7.56, 23.966], [10.29, 0.732, 19.628], [9.942, 2.311, 25.72], [7.502, 9.309, 25.77], [7.501, 5.804, 25.775], [5.783, 9.448, 18.65], [6.058, 9.308, 24.248], [2.017, 7.065, 18.637], [9.092, 5.076, 18.137], [2.251, 2.308, 25.781], [9.295, 2.907, 18.494], [7.287, 0.491, 21.555], [5.877, 5.785, 22.198], [2.252, 9.309, 25.78], [9.195, 1.683, 14.653], [3.396, 7.558, 25.358], [7.173, 0.558, 23.954], [4.644, 4.066, 23.77], [1.923, 0.558, 23.968], [3.615, 2.672, 20.876], [0.811, 2.308, 24.249], [0.175, 3.564, 19.995], [9.271, 9.745, 18.675], [8.78, 1.83, 21.707], [9.943, 9.304, 25.72], [8.647, 7.555, 25.347], [9.59, 3.719, 21.585], [7.5, 2.306, 25.769], [3.93, 0.538, 21.598], [9.44, 7.647, 21.714], [0.81, 9.308, 24.249], [5.068, 7.615, 21.627], [7.174, 4.058, 23.956], [3.027, 5.496, 16.75], [5.723, 0.507, 17.305], [0.631, 2.398, 22.228], [7.17, 7.556, 23.962], [3.396, 4.058, 25.357], [9.942, 5.806, 25.717], [8.646, 4.056, 25.345], [0.514, 6.178, 21.983], [8.998, 1.067, 17.514], [4.693, 5.809, 25.732], [2.244, 0.433, 17.351], [2.25, 5.809, 25.777], [4.532, 4.322, 21.545], [0.708, 9.109, 22.15], [8.718, 9.59, 21.829], [4.695, 9.311, 25.726], [6.056, 5.806, 24.253], [2.055, 2.06, 19.16], [5.884, 2.005, 22.049], [5.716, 2.35, 18.872], [5.981, 7.553, 19.85], [2.294, 8.698, 16.955], [2.083, 0.592, 20.903], [0.201, 1.365, 13.13], [6.456, 5.848, 17.683], [7.075, 4.218, 14.126], [10.455, 9.37, 17.133], [7.447, 3.083, 17.358], [5.628, 2.171, 15.023], [4.35, 6.235, 18.437], [3.874, 2.584, 17.928], [8.455, 6.005, 21.1], [4.633, 4.606, 14.951], [0.948, 7.288, 15.91], [7.513, 1.249, 15.843], [8.417, 4.298, 12.268], [8.486, 7.144, 15.797], [0.774, 5.598, 17.294], [4.941, 0.384, 19.916], [7.452, 0.027, 19.601], [5.016, 8.373, 12.788], [1.833, 7.552, 20.769], [7.874, 5.02, 16.166], [0.346, 1.078, 16.263], [8.216, 9.606, 15.295], [3.613, 6.064, 20.941], [3.946, 1.19, 16.157]]}, "structure_after_r2SCAN": {"cell_angstrom": [10.5, 10.5, 31.0], "elements": "Si Si O O Si O Si O Si Si O O O O O O Si O O Si O O Si O O O O O Si O O O O Si O O Si Si O O Si O Si Si O O Si Si O O O O O O Si O O O O O O O Si O O Si O Si Si O O Si O O O Hf Hf O Hf Hf O Hf Hf O O O O O O Hf O O O O O O O O O Hf Hf O O O Hf Hf O O O Hf O O O O Hf O Hf O O Hf Hf O Hf Hf Hf Hf O O O O O Hf O Hf O O O O O Hf O O O Hf Sm O Sm O Sm O Sm O O O O O Sm O O O O Sm Sm O Sm O O O Sm Sm Sm O O Sm", "tags": "101011110001111000100001101100000001100111100011101010011100011000010001112212221112122122111221222121121112122221211122121121211122221121211122111111111111111111111111111111", "positions_angstrom": [[1.142, 4.013, 14.264], [3.743, 7.962, 6.259], [10.011, 7.879, 13.114], [6.683, 7.696, 8.154], [3.616, 5.695, 14.941], [1.272, 7.77, 9.624], [6.151, 8.352, 11.425], [2.722, 5.618, 9.32], [7.82, 4.75, 7.312], [2.595, 2.684, 7.588], [5.491, 1.182, 6.425], [4.987, 3.172, 12.727], [2.403, 5.062, 14.081], [6.99, 3.046, 11.111], [5.906, 9.633, 10.436], [7.615, 5.301, 8.83], [2.109, 6.927, 8.568], [10.08, 1.79, 8.424], [6.076, 6.961, 10.538], [6.416, 6.373, 9.038], [4.412, 10.348, 8.387], [3.906, 3.559, 7.907], [4.159, 0.345, 6.851], [8.939, 6.176, 11.409], [6.242, 8.184, 15.17], [9.396, 4.462, 7.148], [3.806, 8.927, 21.232], [3.796, 7.321, 14.735], [6.806, 7.455, 6.542], [1.114, 6.364, 7.436], [6.284, 1.548, 8.922], [2.072, 2.208, 9.024], [2.573, 7.153, 5.406], [4.028, 4.717, 9.028], [5.128, 5.672, 8.375], [0.799, 10.224, 9.253], [0.032, 8.791, 9.403], [6.64, 1.864, 7.356], [7.368, 5.939, 6.286], [0.209, 1.726, 10.919], [5.856, 3.767, 13.942], [10.551, 4.598, 15.328], [9.06, 7.712, 11.832], [9.496, 8.738, 6.614], [3.752, 9.564, 5.959], [1.523, 3.654, 6.915], [5.399, 2.895, 11.167], [0.721, 1.351, 9.464], [4.188, 9.842, 14.925], [0.493, 5.216, 5.219], [7.692, 8.881, 17.466], [6.892, 3.44, 7.079], [10.891, 3.655, 12.879], [9.544, 8.254, 8.175], [1.056, 6.641, 5.844], [7.592, 8.372, 12.142], [9.636, 8.762, 10.718], [4.579, 4.051, 10.373], [3.296, 7.754, 7.823], [2.926, 1.389, 6.698], [8.011, 1.134, 6.959], [4.719, 1.422, 10.797], [4.868, 8.51, 14.321], [10.473, 7.84, 5.662], [5.292, 7.533, 5.926], [9.605, 1.288, 6.93], [10.063, 10.273, 6.549], [5.319, 0.429, 9.642], [0.107, 3.94, 6.211], [7.954, 8.522, 6.072], [10.096, 2.412, 5.822], [7.676, 8.44, 15.862], [5.844, 4.582, 19.682], [1.872, 2.543, 14.704], [2.159, 4.117, 23.828], [8.879, 0.616, 25.21], [7.704, 5.524, 19.275], [4.878, 7.622, 23.634], [3.632, 0.618, 25.219], [6.293, 2.368, 24.109], [1.084, 10.012, 14.533], [10.354, 8.474, 14.926], [0.308, 0.59, 21.489], [10.13, 4.12, 23.624], [8.28, 3.642, 19.931], [10.129, 0.619, 23.628], [4.928, 2.371, 25.586], [4.594, 8.413, 17.697], [4.878, 0.622, 23.632], [1.046, 5.868, 24.11], [6.197, 9.516, 22.013], [10.231, 8.263, 19.723], [0.784, 3.009, 17.47], [10.127, 7.619, 23.624], [2.158, 7.62, 23.829], [10.508, 0.8, 19.496], [10.176, 2.371, 25.584], [7.736, 9.369, 25.633], [7.736, 5.864, 25.638], [5.979, 9.563, 18.446], [6.293, 9.368, 24.112], [2.311, 7.06, 18.466], [9.324, 5.106, 18.0], [2.486, 2.368, 25.645], [9.506, 2.941, 18.396], [7.562, 0.58, 21.443], [6.149, 5.853, 22.075], [2.487, 9.369, 25.644], [9.547, 1.66, 14.431], [3.631, 7.618, 25.221], [7.408, 0.618, 23.818], [4.878, 4.126, 23.634], [2.158, 0.618, 23.831], [3.911, 2.726, 20.781], [1.045, 2.368, 24.113], [0.45, 3.71, 19.848], [9.457, 9.797, 18.547], [9.044, 1.914, 21.561], [10.177, 9.364, 25.584], [8.882, 7.615, 25.21], [9.869, 3.862, 21.433], [7.735, 2.366, 25.633], [4.183, 0.541, 21.474], [9.667, 7.717, 21.588], [1.044, 9.367, 24.112], [5.354, 7.671, 21.471], [7.408, 4.118, 23.819], [3.336, 5.433, 16.511], [5.912, 0.596, 17.129], [0.887, 2.474, 22.08], [7.405, 7.616, 23.826], [3.631, 4.118, 25.22], [10.177, 5.866, 25.581], [8.881, 4.116, 25.209], [0.723, 6.157, 21.889], [9.162, 1.097, 17.402], [4.928, 5.869, 25.596], [2.503, 0.514, 17.276], [2.485, 5.869, 25.64], [4.82, 4.375, 21.422], [0.913, 9.158, 22.025], [8.948, 9.646, 21.687], [4.93, 9.371, 25.59], [6.291, 5.866, 24.117], [2.302, 2.12, 19.084], [6.155, 2.069, 21.913], [5.999, 2.394, 18.768], [6.292, 7.623, 19.72], [2.586, 8.765, 16.663], [2.32, 0.61, 20.846], [0.667, 1.301, 13.009], [6.748, 5.908, 17.513], [7.417, 4.23, 13.75], [10.636, 9.384, 17.029], [7.737, 3.132, 17.225], [5.873, 2.58, 15.05], [4.597, 6.207, 18.279], [4.094, 2.792, 17.816], [8.728, 6.054, 20.964], [5.074, 5.069, 14.549], [1.128, 7.248, 15.778], [7.705, 1.309, 15.626], [8.812, 4.069, 11.848], [8.704, 7.207, 15.69], [1.024, 5.544, 17.242], [5.07, 0.414, 19.733], [7.631, 0.158, 19.478], [5.112, 8.433, 12.704], [2.073, 7.587, 20.622], [8.138, 5.029, 15.911], [0.554, 1.09, 16.169], [8.472, 9.64, 15.119], [3.898, 6.101, 20.822], [4.024, 1.508, 15.913]]}, "notes_on_the_results": {"known_limit": "Where our DFT code holds a lanthanide's 4f shell in the core, it uses pslibrary's PAW files with an added f projector. That projector was set by agreement with VASP, so a repeat in VASP isn't wholly independent. "}, "run_times": ["melt and quench of 2 cells with the learned potential PET-MAD, 64 runs (174 atoms): 2,109 to 6,602 s each on 4 vCPUs (AMD EPYC, Intel Xeon).", "r²SCAN relaxation in our DFT code, 126 runs (174 atoms): 210 to 1,578 s each on 16 vCPUs (AMD EPYC, Intel Xeon).", "HSE06 single point in our DFT code, 4 runs (174 atoms): 785 to 1,140 s each on 16 vCPUs (AMD EPYC, Intel Xeon)."]}